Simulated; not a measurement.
{"formula": "Na3Mg2RuO6", "space_group": "C2/m", "property": "magnetic ground state among collinear orders", "method": {"name": "r²SCAN", "program": "dft", "known_error": "On insulators without a U in our tests, it told rightly whether a magnet has a net moment or is an antiferromagnet in 124 of 135, missed measured ordered moments by 0.4 μB on average, and gave an order to 9 of 22 that really have none. Its competing phases and elements may have used any of our builds. Put on one zero, their energies agreed within 0.13 meV per atom in nine of ten, but about one magnetic run in fifty ended in another state."}, "notes": ["The moments are spins alone, and a site's is that within a sphere whose radius is about 0.4 of its atom's shortest bond. That holds only a third to three quarters of a 4d or 5d ion's spin.", "A label such as O1 counts that element's sites, in the structure's order."], "caution": "Some of these results are doubtful; see the notes after them.", "values": {"magnetic_order": "antiferromagnetic", "kind_of_order_is_decided_in_this_method": true, "net_moment_μB_per_formula_unit": 0.0, "site_moments_μB": {"Ru": [1.66, -1.66], "O1": [0.11, -0.11], "O2": [0.1, -0.1]}, "list_of_orders": [{"order": "the ground state's order (spins opposed in 2/3 of the Ru–Ru pairs at 5.26 Å, all at 5.61 Å and all at 6.37 Å)", "energy_meV_per_magnetic_atom": -18.0}, {"order": "spins opposed in 2/3 of the Ru–Ru pairs at 5.26 Å, none at 5.61 Å and all at 6.37 Å", "energy_meV_per_magnetic_atom": -17.3}, {"order": "spins opposed in 2/3 of the Ru–Ru pairs at 5.26 Å, all at 5.61 Å and none at 6.37 Å", "energy_meV_per_magnetic_atom": -17.2}, {"order": "spins opposed in 2/3 of the Ru–Ru pairs at 5.26 Å, none at 5.61 Å and none at 6.37 Å", "energy_meV_per_magnetic_atom": -15.7}, {"order": "parallel spins", "energy_meV_per_magnetic_atom": 0}]}, "structure": {"cell": {"a": 5.264, "b": 9.114, "c": 5.605, "beta": 108.34}, "sites": [["Na", "2a", 0, 0, 0], ["Na", "4g", 0, 0.3305, 0], ["Mg", "4h", 0, 0.1665, 0.5], ["Ru", "2d", 0, 0.5, 0.5], ["O", "4i", 0.2524, 0, 0.702], ["O", "8j", 0.2256, 0.342, 0.7032]], "relaxed_in": "r²SCAN", "starting_structure": "a calculated one, made by putting other elements into a structure from the Materials Project or the Crystallography Open Database and relaxing it with the learned potential PET-OMat"}, "ground_state": {"method": "r²SCAN", "program": "dft", "energy_above_hull_meV_per_atom": 0}, "notes_on_the_results": {"notes": ["By their coarse meshes of k-points, the list's energies can be several meV off.", "Spins are opposed in 2/3 of the Ru–Ru pairs at 5.26 Å and in all at 5.61 Å.", "This is the lowest state found from seven collinear starts. The list's distances and energies, per Ru, are from rougher runs with fewer k-points, on the structure relaxed from parallel spins. With the full k-points, and relaxed only where that promised a gain, this state lies 17.7 meV per Ru below parallel spins. Relaxing this order promised next to no gain, so its structure is the one to which the parallel start relaxed. The list leaves out further states, from −3.0 up.", "By our own fit to the orders' energies, the Ru–Ru pairs at 5.26 Å favour opposed spins, yet this order has 1/3 of them parallel. So a non-collinear order, which this search leaves out, may be lower.", "Without a U, the gap in r²SCAN of a compound with moments on an open d shell can be several times too narrow.", "The ground state leaves out spin–orbit coupling, which is strong on Ru, and can change or remove the moments, and with them the order and any gap."]}}